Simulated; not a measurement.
{"formula": "Sc2CoZnC", "space_group": "P4/mmm", "property": "Bader charges", "method": {"name": "r²SCAN, with Bader's analysis of the density", "program": "our DFT code", "known_error": "In our tests on over 100 crystals, our DFT code's and VASP's mean charges of an element differed by 0.01 e in the median, and by about 0.3 e at most, in perchlorates, where our DFT code's match a calculation with all the electrons."}, "notes": ["A Bader charge is not an oxidation state: in a salt it's usually smaller, and in an alloy it also counts how the atoms share the space.", "Our own script averages the atoms' charges, and gives any maximum of the density on a bond between two like atoms of a non-metal or metalloid to those atoms.", "Electrons between the atoms, as in an electride, count as an atom's unless the density has a maximum there.", "The remaining notes are on the crystal's structure and ground state.", "r²SCAN puts the magnetic metals Cr, Fe and Co too low in energy beside many of their compounds, so one that has been made can seem unstable, most of all where that element is among its competing phases.", "r²SCAN can give a metal moments that are too large, or that the real one lacks, and can choose the wrong order."], "structure": {"cell": {"a": 4.57, "c": 3.601}, "sites": [["Sc", "2e", 0, 0.5, 0.5], ["Co", "1a", 0, 0, 0], ["Zn", "1c", 0.5, 0.5, 0], ["C", "1b", 0, 0, 0.5]], "relaxed_in": "r²SCAN", "starting_structure": "a calculated one from the Open Quantum Materials Database"}, "values": {"mean_charges_e": {"Sc": 1.59, "Co": -0.24, "Zn": -1.2, "C": -1.74}, "mean_basin_volumes_Å3": {"Sc": 11.0, "Co": 16.3, "Zn": 24.1, "C": 12.8}}, "ground_state": {"method": "r²SCAN", "program": "our DFT code", "energy_above_hull_meV_per_atom": 51, "magnetic_order": "antiferromagnetic"}, "run_times": {"this_property": ["Our DFT code, r²SCAN single point with Bader charges (10 atoms, 576 k-points, spin-polarised): 67 s on 4 vCPUs (AMD EPYC)."]}}